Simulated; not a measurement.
{"formula": "Ca2Ag2Zn", "space_group": "P4/mbm", "property": "relaxed structure and formation energy", "method": {"name": "r²SCAN", "program": "dft", "known_error": "On alloys and other crystals with few anions or none in our tests, it missed measured formation enthalpies by 0.05 eV per atom and volumes by 1.5% on average. Its competing phases and elements may have used any of our builds. Put on one zero, their energies agreed within 0.13 meV per atom in nine of ten, but about one magnetic run in fifty ended in another state."}, "notes": ["A learned potential took the relaxation's first steps, and DFT finished it. No distortion of lower symmetry was looked for, except any that an order of spins or orbitals brings, so the crystal may be unstable against one.", "The hull is built from a list of measured and predicted phases of these elements, in the same method. Most of those were relaxed by a learned potential and then loosely by DFT, which in a few left the potential's cell as it was.", "In our tests the cohesive energies of 22 transition metals missed by 0.4 eV per atom on average, and a compound carries its elements' errors in proportion.", "The states at the Fermi level are averaged over about 0.1 eV.", "The formation energy is relative to fcc Ca, fcc Ag and hcp Zn.", "Our list of phases has no other structure of this formula, so none was compared."], "values": {"formation_energy_eV_per_atom": -0.217, "energy_above_hull_meV_per_atom": 87, "cohesive_energy_eV_per_atom": 2.49, "band_gap_eV": 0.0, "states_at_fermi_level_per_eV_per_atom": 0.53, "unenhanced_sommerfeld_coefficient_mJ_per_K2_per_mol_of_atoms": 1.25, "density_g_per_cm3": 4.99, "volume_Å3_per_atom": 24.06, "magnetic_order": "none", "dimensions_of_bonding": 3, "is_polar": false, "nearest_neighbours_Å": {"Ag–Ag": 2.78, "Ag–Zn": 2.93, "Ca–Ag": 2.97}, "neighbours": {"Ca": "6 Ag (2 at 2.97 and 4 at 3.16 Å) and 4 Zn at 3.50 Å", "Ag": "1 Ag at 2.78 Å, 2 Zn at 2.93 Å and 6 Ca (2 at 2.97 and 4 at 3.16 Å)", "Zn": "4 Ag at 2.93 Å and 8 Ca at 3.50 Å [distorted cuboctahedron]"}, "shortest_distances_of_other_pairs_Å": {"Ca–Ca": 3.7}, "lowest_mixture_of_other_formulas": [{"formula": "CaAg", "space_group": "Cmcm", "share_of_atoms": 0.4, "formation_energy_eV_per_atom": -0.306, "structure_is_from": "the Materials Project"}, {"formula": "Ca2Ag3Zn", "space_group": "Cm", "share_of_atoms": 0.4, "formation_energy_eV_per_atom": -0.294, "structure_is_from": "OQMD"}, {"formula": "CaZn2", "space_group": "Imma", "share_of_atoms": 0.2, "formation_energy_eV_per_atom": -0.318, "structure_is_from": "the Materials Project"}], "energy_above_that_mixture_meV_per_atom": 87}, "structure": {"cell": {"a": 7.482, "c": 4.298}, "sites": [["Ca", "4g", 0.175, 0.675, 0], ["Ag", "4h", 0.3687, 0.8687, 0.5], ["Zn", "2b", 0, 0, 0.5]], "relaxed_in": "r²SCAN", "before_relaxation": {"source": "a calculated one from the Alexandria database", "space_group": "P4/mbm", "cell": {"a": 7.553, "c": 4.33}, "sites": [["Ca", "4g", 0.1736, 0.6736, 0], ["Ag", "4h", 0.368, 0.868, 0.5], ["Zn", "2b", 0, 0, 0.5]]}}, "notes_on_the_results": {"notes": ["No lower state came from starting with parallel or opposed spins."]}, "run_times": {"relaxation_and_ground_state": ["The learned potential PET-MAD, first guess at the structure, which DFT may not use (10 atoms): 11 s on 4 vCPUs (AMD EPYC).", "r²SCAN single point, 10 runs: from 15 s (10 atoms, 128 k-points, light settings) to 62 s (20 atoms, 64 k-points, spin-polarised, light settings) on 4 vCPUs (Intel Xeon), summing to 6.2 min.", "r²SCAN single point (20 atoms, 64 k-points, spin-polarised, light settings): 23 s on 16 vCPUs (AMD EPYC).", "r²SCAN relaxation (10 atoms, 160 k-points, 4 steps): 10 s on 16 vCPUs (AMD EPYC).", "r²SCAN single point with band energies (10 atoms, 180 k-points, bands at 118 k-points): 10 s on 16 vCPUs (AMD EPYC).", "Together these used 37 vCPU-minutes."]}}